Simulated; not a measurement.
{"formula": "Pt4Si", "space_group": "P4/nmm", "property": "phonon-limited electrical resistivity", "method": {"name": "Harmonic phonons and their coupling to the electrons by linear response in r²SCAN, without spin–orbit coupling, and then the Boltzmann equation, whose result our own script scales to the converged plasma energy", "program": "dft", "known_error": "In our tests it gave 0.35 to 1.6 times the measured resistivities of 37 compounds, and typically 0.85 times."}, "notes": ["The mesh of phonons stands for a supercell 11 Å wide. The electrons' smearing of 0.4 eV, with which the phonons were calculated, can hide a weak charge-density wave. For the sums over the Fermi surface, the phonons and their coupling were interpolated onto a much denser mesh.", "The resistivity that is given without an axis is the inverse of the conductivity's mean over directions, the mean free path is a mean too, and the plasma energy a root mean square.", "Spin–orbit coupling is left out, which may matter with Pt.", "In our tests on 20 superconductors, λ in r²SCAN was typically 1.5 times the value inferred from experiment."], "values": {"resistivity_300K_microohm_cm": 12, "resistivity_by_axis_300K_microohm_cm": {"a": 9.8, "c": 19}, "resistivity_rise_300K_percent_per_K": 0.35, "resistivity_77K_microohm_cm": 2.3, "resistivity_of_8nm_wire_along_best_of_three_axes_300K_microohm_cm": 22, "current_weighted_mean_free_path_300K_nm": 11, "drude_lifetime_300K_fs": 14, "electronic_thermal_conductivity_by_wiedemann_franz_300K_W_per_m_K": 63, "plasma_energy_eV": 5.5, "plasma_energy_by_axis_eV": {"a": 6.0, "c": 4.3}, "root_mean_square_fermi_speed_1e6_m_per_s": 0.62, "states_of_both_spins_at_fermi_level_per_eV_per_atom": 0.46, "electron_phonon_coupling_lambda": 0.29, "transport_electron_phonon_coupling": 0.3, "phonon_energy_below_which_half_of_the_transport_coupling_lies_meV": 12, "phonon_energy_below_which_half_of_the_resistivity_at_77K_lies_meV": 11}, "structure": {"origin_choice": 2, "cell": {"a": 3.949, "c": 9.865}, "sites": [["Pt", "2a", 0.75, 0.25, 0], ["Pt", "2c", 0.25, 0.25, 0.4996], ["Pt", "4f", 0.75, 0.25, 0.2901], ["Si", "2c", 0.25, 0.25, 0.1497]], "relaxed_in": "r²SCAN", "starting_structure": "a calculated one, made by putting other elements into a structure from the Materials Project or the Crystallography Open Database and relaxing it with the learned potential PET-OMat"}, "ground_state": {"method": "r²SCAN", "program": "dft", "energy_above_hull_meV_per_atom": 4, "magnetic_order": "none"}, "notes_on_the_results": {"notes": ["In μΩ cm, the resistivity is 1207 times the transport coupling, λ_tr, over the square of the plasma energy in eV, times 0.97 for how fully 300 K excites the phonons, and times 0.99 for the rest: the current favours the states that scatter least, and the bands change within kT of the Fermi level. The rise with temperature and the value at 77 K are by Ziman's formula, which at 77 K lay 10 to 80% above the full Boltzmann equation in our tests.", "The wire is a square one along a, the best of three directions at right angles, whose walls scatter every electron diffusely. Wires in other directions may differ: in our two tests on cubic metals, they gave up to 7% more in NiAl, and about twice as much in ReO₃.", "The mean free path isn't scaled to the converged plasma energy, and its convergence with the mesh for the Fermi surface wasn't checked. With an eighth of the points on the mesh for the Fermi surface, the resistivity comes out 2% higher, and changes by up to 3% along single directions, and the wire's differs by 1%. The full mesh's density of states is within 3% of the converged one. The phonons' own mesh wasn't refined. At q = (0, 0, 0.5), q = (0.5, 0, 0.5) and q = (0.5, 0.5, 0.5) in the reciprocal axes of the cell that is given, where a distortion would double the primitive cell, the phonons are merely interpolated, so an instability there could be missed."]}, "run_times": {"this_property": ["r²SCAN single point, 2 runs (10 atoms): 6 s (64 k-points) and 16 s (588 k-points) on 4 vCPUs (AMD EPYC).", "r²SCAN relaxation (10 atoms, 256 k-points, 4 steps): 14 s on 4 vCPUs (AMD EPYC).", "r²SCAN DFPT electron–phonon coupling with its ground state, Boltzmann resistivity and Eliashberg equations (10 atoms, 216 k-points, 8-point q-mesh, 4,096-point fine k- and q-mesh): 28 min on 60 vCPUs (AMD EPYC).", "Together these used 28 vCPU-hours."]}}